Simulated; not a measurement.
{"material": "amorphous SiO₂/largely crystalline HfO₂ with an oxide layer of 50% La and 50% Mo", "family": "dipole layers between amorphous silica and largely crystalline hafnia", "design": {"dopant": "La", "codopant": "Mo", "share": 50}, "added_cations_1e14_per_cm2": {"La": 3.63, "Mo": 3.63}, "method": "Learned potentials made this structure. NEP89 quenched the two films, and PET-MAD relaxed them, and then, with every mass set to 25 u, melted the middle of the stack at 5000 K, held it at 3200 K for 4.5 ps, cooled it to 1400 K in 9 ps and then to 100 K, and relaxed it. r²SCAN at 500 eV (PAW, Γ point, dipole correction) then relaxed it for up to 12 steps, towards 0.12 eV/Å. Atoms tagged 0 stayed where the potentials put them, and those tagged 2 moved as one body. The undoped stacks' and crystalline oxides' values were calculated beforehand in the DFT code, with the same PAW files. A threshold shift is the vacuum step of a blank, which is the same stack with a layer of HfO₂, less this stack's.", "check_against_measurements": "This method missed its check: for six elements, differences between mean shifts were 0.32 V off, where 0.25 was allowed and predicting no change gives 0.44. That supports a large change's direction, and not its size. The other quantities are unchecked. No measured shift was compared for Mo.", "limits": "There is no silicon channel, gate metal or fixed charge, and the layer was put at the interface by hand. The potentials have no explicit long-range electrostatics. PET-MAD's energies favour large dipoles more than r²SCAN's do, so it probably exaggerates differences between layers. The slab's free faces can set its gap. The melt's height is fixed by an assumed volume for each oxide, which the added thickness mostly repeats.", "note": "This is one small glass. Its step scatters from glass to glass by 0.6 to 1.2 V, depending on the layer, so only the mean of many is a prediction. A state's shares are as the DFT code divides it among the atoms, and another division would give other shares.", "zero_of_the_shifts": "The blank only adds HfO₂ to HfO₂, which should shift nothing, yet its vacuum step lies 0.26 ± 0.05 V from that of the stack with no layer, for an unknown cause. So the zero of these shifts is unsure by about that much, and those from the blank were mostly more negative than the measured ones.", "threshold_shift_of_all_cells_V": {"mean": -0.446, "standard_error": 0.066, "cells": 127, "mean_from_the_stack_with_no_layer": -0.179}, "r2SCAN": {"vacuum_step_hafnia_less_silica_eV": -1.349, "slab_gap_eV": 2.7, "highest_filled_state_shares": {"O": 0.94, "Si": 0.02, "Hf": 0.0, "Mo": 0.0, "La": 0.03}, "lowest_empty_state_shares": {"O": 0.4, "Si": 0.0, "Hf": 0.04, "Mo": 0.55, "La": 0.01}, "threshold_shift_V": 0.01, "largest_force_left_eV_per_angstrom": 0.061, "dopants": {"La": {"effective_coordination_number": 5.4, "oxygen_bond_angstrom": 2.423, "share_of_its_oxygens_on_Si": 0.33, "share_of_its_oxygens_on_Hf": 0.57}, "Mo": {"effective_coordination_number": 3.96, "oxygen_bond_angstrom": 1.784, "share_of_its_oxygens_on_Si": 0.18, "share_of_its_oxygens_on_Hf": 0.47}}, "Si_O_Si_bridges": 42, "oxygens_on_one_Si": 12, "O_O_bonds": 0}, "structure_from_the_learned_potentials": {"cell_angstrom": [10.5, 10.5, 31.0], "elements": "O Si O O O O Si O O O Si O O O Si O O Si O Si O Si O O O Si O Si Si O Si Si O O O O Si O O O O O Si O O O O O Si Si Si Si O O O O O O O O Si O O Si Si Si O O Si O Si O Hf O O O Hf Hf Hf O O O Hf Hf O O O Hf Hf O O Hf O O O O Hf O O Hf Hf Hf O O O O O O Hf O Hf O O O O O Hf O Hf Hf O Hf O Hf O O O O O O Hf O Hf O O O O O Hf Hf O O O O Mo O O O O Mo O O O O O Mo La O La O O La O O O La O O Mo O", "tags": "10101111011001011011101010001011110111000010000100101010010000010110110022222221112212211212111112211222112221112121212121212121221122121211121111111111111111111111111111", "positions_angstrom": [[5.516, 8.604, 19.285], [9.276, 6.598, 9.116], [2.089, 0.078, 11.367], [2.996, 5.014, 5.399], [8.813, 3.098, 10.28], [8.24, 8.586, 11.842], [0.126, 5.374, 12.739], [0.236, 7.861, 14.917], [1.563, 6.036, 7.13], [8.588, 6.258, 10.502], [0.846, 0.858, 12.09], [9.256, 2.443, 7.683], [2.486, 1.594, 9.123], [10.492, 9.168, 17.583], [8.118, 1.306, 7.572], [8.479, 0.651, 11.358], [4.067, 6.508, 12.21], [5.619, 5.34, 8.67], [4.268, 1.213, 11.035], [3.106, 0.511, 10.182], [5.513, 4.159, 15.286], [3.418, 9.474, 7.653], [0.137, 9.926, 12.722], [8.483, 7.932, 8.598], [4.609, 2.507, 17.646], [4.455, 5.193, 6.102], [5.246, 6.572, 5.739], [1.819, 4.564, 6.466], [3.968, 8.488, 18.984], [4.248, 5.209, 7.76], [5.488, 1.347, 12.045], [10.436, 3.209, 10.413], [9.311, 6.344, 12.869], [0.207, 4.378, 11.476], [0.328, 7.123, 9.062], [0.164, 4.574, 14.127], [7.759, 10.047, 12.294], [1.424, 6.345, 12.58], [0.644, 3.569, 8.97], [4.739, 2.2, 7.816], [10.146, 8.079, 6.688], [4.772, 8.794, 7.077], [8.195, 6.974, 11.888], [6.522, 4.073, 8.151], [7.016, 1.912, 6.538], [3.622, 9.763, 9.256], [6.17, 6.789, 8.198], [6.519, 2.317, 11.251], [5.922, 2.996, 7.06], [5.887, 7.631, 6.824], [7.808, 1.849, 10.437], [8.675, 8.676, 7.172], [0.782, 1.801, 13.359], [8.685, 10.321, 7.221], [0.352, 1.723, 10.822], [0.257, 4.085, 6.363], [2.465, 3.141, 6.988], [5.537, 4.393, 12.735], [2.119, 8.528, 7.506], [7.323, 1.287, 8.987], [10.026, 3.853, 7.817], [3.101, 0.407, 6.92], [5.366, 3.873, 5.8], [5.418, 5.685, 11.831], [0.922, 7.451, 7.569], [6.036, 3.405, 13.953], [5.236, 2.015, 13.492], [9.201, 5.213, 8.217], [2.846, 6.781, 13.207], [5.391, 5.334, 10.254], [3.167, 1.871, 7.668], [7.318, 8.254, 6.334], [9.731, 2.335, 24.072], [8.376, 9.339, 25.532], [3.125, 5.835, 25.542], [8.375, 5.834, 25.533], [9.744, 5.834, 24.065], [7.074, 4.082, 25.171], [9.743, 9.336, 24.063], [7.048, 5.125, 20.509], [10.49, 3.813, 16.809], [4.837, 0.881, 20.069], [1.829, 7.585, 25.172], [7.08, 7.586, 25.163], [1.85, 5.803, 21.619], [8.317, 0.599, 23.582], [5.926, 2.337, 25.6], [8.85, 10.22, 18.164], [5.643, 6.569, 20.454], [3.067, 4.077, 23.591], [4.42, 3.823, 19.727], [1.821, 0.587, 25.179], [7.062, 2.431, 20.974], [1.766, 1.762, 21.009], [3.07, 4.732, 17.096], [6.043, 6.154, 18.356], [3.316, 0.581, 21.395], [0.673, 2.335, 25.601], [5.596, 4.083, 23.787], [1.344, 8.284, 18.518], [3.197, 4.146, 21.441], [4.491, 5.835, 24.069], [0.348, 4.083, 23.789], [5.936, 5.84, 25.592], [4.258, 9.243, 21.941], [10.077, 0.804, 19.523], [3.08, 7.587, 23.587], [5.595, 0.589, 23.787], [4.479, 2.336, 24.078], [9.712, 3.88, 19.769], [0.162, 0.648, 21.416], [4.517, 5.654, 21.897], [5.937, 9.334, 25.593], [4.116, 2.404, 22.038], [5.606, 7.587, 23.775], [0.63, 7.72, 20.404], [7.074, 0.588, 25.17], [8.994, 6.391, 19.293], [4.491, 9.337, 24.071], [8.9, 7.699, 21.175], [3.117, 2.338, 25.56], [2.452, 7.906, 21.617], [8.318, 4.076, 23.583], [8.374, 3.838, 21.426], [0.684, 5.839, 25.596], [9.561, 5.758, 21.794], [3.125, 9.338, 25.543], [1.644, 9.729, 21.853], [0.347, 0.59, 23.788], [3.066, 0.599, 23.592], [0.488, 5.554, 20.096], [9.431, 1.404, 17.055], [1.822, 4.082, 25.178], [8.368, 2.337, 25.551], [3.591, 7.18, 19.995], [0.358, 7.586, 23.778], [7.425, 3.665, 18.247], [8.331, 7.587, 23.578], [6.058, 2.302, 19.255], [10.441, 2.543, 18.324], [9.505, 9.436, 21.975], [0.683, 9.332, 25.594], [1.939, 2.168, 17.976], [9.68, 2.318, 22.004], [7.739, 5.428, 18.338], [7.809, 9.23, 16.654], [1.451, 10.296, 15.238], [2.806, 9.506, 19.584], [6.671, 6.627, 12.229], [3.217, 3.407, 18.235], [2.679, 8.425, 13.443], [5.709, 0.257, 15.695], [6.155, 10.345, 12.217], [6.906, 7.729, 21.37], [8.041, 10.195, 13.923], [6.804, 9.567, 15.242], [0.918, 5.708, 16.0], [1.97, 4.138, 19.678], [6.65, 10.122, 20.93], [3.014, 6.17, 14.69], [7.179, 0.756, 18.791], [4.965, 6.128, 16.006], [5.936, 8.076, 14.88], [1.001, 6.342, 18.262], [8.42, 9.005, 19.692], [9.635, 2.508, 14.838], [7.613, 3.091, 14.046], [8.184, 5.818, 16.726], [1.092, 9.124, 14.088], [3.279, 8.07, 17.569]]}, "structure_after_r2SCAN": {"cell_angstrom": [10.5, 10.5, 31.0], "elements": "O Si O O O O Si O O O Si O O O Si O O Si O Si O Si O O O Si O Si Si O Si Si O O O O Si O O O O O Si O O O O O Si Si Si Si O O O O O O O O Si O O Si Si Si O O Si O Si O Hf O O O Hf Hf Hf O O O Hf Hf O O O Hf Hf O O Hf O O O O Hf O O Hf Hf Hf O O O O O O Hf O Hf O O O O O Hf O Hf Hf O Hf O Hf O O O O O O Hf O Hf O O O O O Hf Hf O O O O Mo O O O O Mo O O O O O Mo La O La O O La O O O La O O Mo O", "tags": "10101111011001011011101010001011110111000010000100101010010000010110110022222221112212211212111112211222112221112121212121212121221122121211121111111111111111111111111111", "positions_angstrom": [[6.076, 8.248, 19.348], [9.276, 6.598, 9.116], [2.099, 0.011, 11.338], [2.996, 5.014, 5.399], [8.832, 3.044, 10.303], [8.297, 8.52, 11.866], [0.138, 5.264, 12.81], [0.326, 7.746, 14.879], [1.563, 6.036, 7.13], [8.61, 6.23, 10.499], [0.872, 0.783, 12.086], [9.256, 2.443, 7.683], [2.486, 1.594, 9.123], [11.014, 8.736, 17.642], [8.118, 1.306, 7.572], [8.506, 0.571, 11.338], [4.11, 6.267, 12.318], [5.619, 5.34, 8.67], [4.258, 1.186, 11.082], [3.116, 0.507, 10.181], [5.735, 4.051, 15.29], [3.418, 9.474, 7.653], [0.193, 9.849, 12.726], [8.483, 7.932, 8.598], [5.16, 2.231, 17.702], [4.455, 5.193, 6.102], [5.246, 6.572, 5.739], [1.819, 4.564, 6.466], [4.52, 8.148, 19.077], [4.248, 5.209, 7.76], [5.514, 1.269, 12.06], [10.454, 3.167, 10.423], [9.333, 6.253, 12.877], [0.226, 4.312, 11.513], [0.328, 7.123, 9.062], [0.139, 4.46, 14.198], [7.781, 9.977, 12.29], [1.476, 6.186, 12.706], [0.644, 3.569, 8.97], [4.739, 2.2, 7.816], [10.146, 8.079, 6.688], [4.772, 8.794, 7.077], [8.228, 6.911, 11.903], [6.522, 4.073, 8.151], [7.016, 1.912, 6.538], [3.622, 9.763, 9.256], [6.17, 6.789, 8.198], [6.539, 2.234, 11.258], [5.922, 2.996, 7.06], [5.887, 7.631, 6.824], [7.832, 1.791, 10.449], [8.675, 8.676, 7.172], [0.876, 1.717, 13.362], [8.685, 10.321, 7.221], [0.374, 1.68, 10.834], [0.257, 4.085, 6.363], [2.465, 3.141, 6.988], [5.792, 4.277, 12.729], [2.119, 8.528, 7.506], [7.323, 1.287, 8.987], [10.026, 3.853, 7.817], [3.101, 0.407, 6.92], [5.366, 3.873, 5.8], [5.501, 5.567, 11.859], [0.922, 7.451, 7.569], [6.222, 3.268, 13.962], [5.326, 1.922, 13.526], [9.201, 5.213, 8.217], [2.91, 6.622, 13.313], [5.41, 5.295, 10.261], [3.167, 1.871, 7.668], [7.318, 8.254, 6.334], [10.303, 1.977, 24.149], [8.948, 8.981, 25.61], [3.698, 5.477, 25.619], [8.948, 5.477, 25.611], [10.316, 5.476, 24.142], [7.647, 3.725, 25.248], [10.316, 8.978, 24.141], [7.613, 4.764, 20.528], [10.948, 3.476, 16.858], [5.393, 0.553, 20.135], [2.401, 7.227, 25.249], [7.653, 7.228, 25.241], [2.423, 5.459, 21.707], [8.89, 0.241, 23.659], [6.498, 1.979, 25.677], [9.384, 9.861, 18.206], [6.213, 6.213, 20.507], [3.64, 3.72, 23.668], [4.978, 3.517, 19.79], [2.393, 0.229, 25.256], [7.627, 2.086, 21.012], [2.32, 1.379, 21.068], [3.484, 4.411, 17.192], [6.643, 5.83, 18.365], [3.875, 0.229, 21.472], [1.246, 1.977, 25.679], [6.169, 3.725, 23.864], [1.875, 7.937, 18.636], [3.786, 3.801, 21.507], [5.064, 5.478, 24.147], [0.92, 3.725, 23.866], [6.508, 5.482, 25.669], [4.834, 8.892, 22.015], [10.63, 0.434, 19.572], [3.652, 7.23, 23.665], [6.168, 0.231, 23.865], [5.052, 1.979, 24.156], [10.282, 3.516, 19.843], [0.715, 0.283, 21.471], [5.104, 5.314, 21.972], [6.509, 8.976, 25.671], [4.678, 2.053, 22.111], [6.179, 7.229, 23.853], [1.183, 7.366, 20.506], [7.646, 0.23, 25.248], [9.557, 6.04, 19.41], [5.063, 8.979, 24.149], [9.455, 7.338, 21.246], [3.689, 1.98, 25.637], [3.022, 7.547, 21.711], [8.89, 3.718, 23.66], [8.944, 3.468, 21.49], [1.256, 5.481, 25.673], [10.125, 5.392, 21.881], [3.697, 8.98, 25.621], [2.205, 9.364, 21.94], [0.92, 0.232, 23.866], [3.639, 0.241, 23.67], [1.052, 5.196, 20.187], [9.91, 1.06, 17.12], [2.395, 3.724, 25.255], [8.94, 1.979, 25.628], [4.153, 6.833, 20.074], [0.93, 7.228, 23.856], [7.993, 3.32, 18.279], [8.903, 7.23, 23.655], [6.588, 1.966, 19.291], [10.96, 2.188, 18.353], [10.05, 9.084, 22.045], [1.256, 8.975, 25.672], [2.451, 1.841, 18.033], [10.242, 1.958, 22.075], [8.305, 5.085, 18.41], [8.315, 9.014, 16.618], [1.562, 10.165, 15.213], [3.362, 9.163, 19.674], [6.692, 6.601, 12.22], [3.728, 3.083, 18.295], [2.776, 8.275, 13.448], [6.053, 0.004, 15.985], [6.182, 10.262, 12.18], [7.464, 7.361, 21.438], [8.089, 10.123, 13.916], [7.12, 9.367, 15.362], [0.991, 5.533, 16.094], [2.532, 3.788, 19.782], [7.222, 9.789, 20.986], [3.099, 6.064, 14.818], [7.726, 0.411, 18.856], [5.121, 5.967, 16.102], [6.24, 7.878, 15.037], [1.559, 6.004, 18.353], [8.974, 8.657, 19.755], [9.804, 2.31, 14.936], [7.776, 2.863, 14.062], [8.953, 5.48, 16.854], [1.182, 9.004, 14.057], [3.829, 7.724, 17.66]]}, "run_times": ["melt and quench of 2 cells with the learned potential PET-MAD, 64 runs (170 atoms): 2,538 to 6,444 s each on 4 vCPUs (AMD EPYC, Intel Xeon).", "r²SCAN relaxation, 128 runs (170 atoms): 143 to 1,009 s each on 16 vCPUs (AMD EPYC, Intel Xeon).", "HSE06 single point, 4 runs (170 atoms): 505 to 1,265 s each on 16 vCPUs (AMD EPYC, Intel Xeon)."]}